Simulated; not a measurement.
{"material": "P6₃/mmc Dy(0001) on R-3m PdCoO₂(01-12)", "family": "joints between two conductors", "design": {"substrate": "PdCoO2", "film": "Dy", "fit": 1}, "method": "One abrupt interface between two stoichiometric slabs in vacuum, at 0 K, with the film strained to the substrate. Each crystal was relaxed beforehand in r²SCAN+rVV10 in VASP. The learned potential PET-MAD ranked its faces and endings, and with D3 chose the arrangement, and but for a ferromagnet set the film's thinning and inner displacements and each slab's far face, which DFT holds as they are. r²SCAN+rVV10 in our DFT code (PAW, 480 eV, dipole correction) relaxed up to 6 Å on each side of the interface, and the same atoms of each slab alone, for up to three pairs of endings. The values are those of the pair with the highest work of separation less what its two cuts cost in the potential.", "check_against_measurements": {"summary": "The works were compared with published values for 30 pairs. The 6 pairs of solid elements, whose values rest on estimated surface energies, were 0.27 J/m² off (root mean square), but the 24 of a metal on a carbide, nitride or boride, mostly measured as liquid drops and then raised by 28% (the median by which the solid metals' calculated surface energies exceed their liquids' measured surface tensions), were 1.3 J/m² too high on average, and their differences hardly beat predicting none (1.15 against 1.26 J/m²). The work functions of 41 faces, nearly all of elements, were 0.31 eV off, and 0.11 eV too low on average. Works between other compounds, and the distance, are unchecked. About a fifth of the library was added after this comparison: most of its magnets, ordered alloys and semimetals, every crystal of over 24 atoms, and those with Pr, Nd or a noble gas.", "properties": {"work of separation": {"bar": "missed, with an error in a change of 1.18 J/m², against a bar of 0.45 and 1.44 for predicting no change", "least_change_taken_as_resolved": "1.45 J/m²"}, "contact potential": {"bar": "missed, with an error in a change of 0.41 eV, against a bar of 0.30 and 0.82 for predicting no change", "least_change_taken_as_resolved": "0.45 eV"}}}, "warnings": ["The 4f electrons of Dy are held in the core, as for a trivalent atom.", "Nothing tests whether the two crystals would react, or whether this interface could be grown. Other faces, endings or oxygen contents can give very different values."], "caution": "Some of these results are doubtful; see the notes after them.", "substrate": {"formula": "PdCoO2", "space_group": "R-3m", "lattice_lengths_A": [2.817, 2.817, 17.74], "face": "(01-12)", "cells_in_the_ending": 1, "outer_planes_before_relaxing": "O, PdCo at 0.5 Å, O at 1.1 Å, O at 2.4 Å", "bare_work_function_eV": 5.01}, "film": {"formula": "Dy", "space_group": "P6_3/mmc", "lattice_lengths_A": [3.62, 3.62, 5.563], "face": "(0001)", "cells_in_the_ending": 1, "outer_planes_before_relaxing": "Dy, Dy at 2.8 Å", "bare_work_function_eV": 3.33}, "fit": "6 cells of Dy(0001) on 4 of PdCoO₂(01-12), with [1-100] along [01-1-1], in 69.1 Å² and 110 atoms; the film is strained by +3.8% and −2.2% in the plane and −0.6% along its normal", "values": {"work_of_separation_J_per_m2": 4.29, "shortest_distance_across_A": 2.07, "contact_potential_eV": -1.68}, "standard_errors": {}, "definitions": {"work_of_separation_J_per_m2": "The energy to part the interface into two relaxed slabs, with the film still strained.", "shortest_distance_across_A": "The shortest distance between an atom of the substrate and one of the film.", "contact_potential_eV": "The film's work function less the substrate's, on the bare faces that join."}, "search": ["the learned potential PET-MAD, with D3's dispersion, relaxed 32 placings, and has a work of separation of 4.01 J/m² for this one", "PdCoO₂ ends, before relaxing and in one cell of its face, in O, PdCo at 0.5 Å, O at 1.1 Å, O at 2.4 Å", "Dy ends, before relaxing and in one cell of its face, in Dy, Dy at 2.8 Å", "the potential has no spin, and was given Y in place of Dy"], "other_endings": [], "bonding": "shortest distance across 2.07 Å (Dy–O, the film's atom first); contacts within 1.17 times their covalent radii and 0.7 Å of both atoms' shortest: Dy–O 17.4 per nm² at 2.07–2.80 Å, Dy–Co 8.7 per nm² at 2.49–2.79 Å, Dy–Pd 5.8 per nm² at 2.68–2.78 Å", "structure": {"cell_A": [[0.0, 6.133, 0.0], [-11.268, 0.0, 0.0], [0.0, 0.0, 38.4]], "symbols": "O Co Pd O O Co Pd O O Co Pd O O Co Pd O O Co Pd O O Co Pd O O Co Pd O O Co Pd O O Co Pd O O Co Pd O O Co Pd O O Co Pd O O Co Pd O O Co Pd O O Co Pd O O Co Pd O O Co Pd O O Co Pd O O Co Pd O O Co Pd O Dy Dy Dy Dy Dy Dy Dy Dy Dy Dy Dy Dy Dy Dy Dy Dy Dy Dy Dy Dy Dy Dy Dy Dy Dy Dy Dy Dy Dy Dy", "substrate_atoms": 80, "positions_from_the_learned_potential_A": [[-7.04, 2.37, 7.42], [-8.45, 3.41, 7.96], [-7.04, 0.48, 7.99], [-7.04, 4.63, 8.4], [-8.45, 3.05, 9.76], [-7.04, 4.19, 10.27], [-8.45, 1.12, 10.29], [-8.45, 5.32, 10.8], [-7.04, 3.7, 12.1], [-8.45, 4.84, 12.63], [-7.04, 1.77, 12.63], [-7.05, 5.98, 13.19], [-8.45, 4.35, 14.48], [-7.05, 5.5, 15.02], [-8.45, 2.41, 15.0], [-8.45, 0.51, 15.58], [-7.02, 4.98, 16.96], [-8.45, 6.03, 17.6], [-7.03, 2.89, 17.41], [-6.93, 0.92, 18.39], [-4.23, 2.37, 7.42], [-5.63, 3.41, 7.96], [-4.22, 0.48, 7.99], [-4.22, 4.63, 8.4], [-5.63, 3.05, 9.76], [-4.23, 4.19, 10.27], [-5.63, 1.12, 10.29], [-5.63, 5.32, 10.8], [-4.22, 3.7, 12.1], [-5.63, 4.84, 12.63], [-4.23, 1.77, 12.63], [-4.23, 5.98, 13.14], [-5.64, 4.37, 14.46], [-4.23, 5.53, 14.95], [-5.65, 2.44, 14.95], [-5.65, 0.52, 15.47], [-4.19, 5.09, 16.8], [-5.58, 0.02, 17.4], [-4.24, 3.14, 17.29], [-4.21, 1.22, 17.82], [-1.41, 2.37, 7.42], [-2.82, 3.41, 7.96], [-1.41, 0.48, 7.99], [-1.41, 4.63, 8.4], [-2.82, 3.05, 9.76], [-1.41, 4.19, 10.27], [-2.82, 1.12, 10.29], [-2.82, 5.32, 10.8], [-1.41, 3.7, 12.1], [-2.82, 4.84, 12.63], [-1.41, 1.77, 12.63], [-1.4, 5.98, 13.13], [-2.82, 4.39, 14.45], [-1.4, 5.53, 14.95], [-2.82, 2.47, 14.92], [-2.82, 0.55, 15.38], [-1.44, 5.09, 16.8], [-2.82, 0.15, 17.28], [-1.39, 3.14, 17.29], [-1.42, 1.22, 17.82], [-9.86, 2.37, 7.42], [-11.27, 3.41, 7.96], [-9.86, 0.48, 7.99], [-9.86, 4.63, 8.4], [-11.27, 3.05, 9.76], [-9.86, 4.19, 10.27], [-11.27, 1.12, 10.29], [-11.27, 5.32, 10.8], [-9.86, 3.7, 12.1], [0.0, 4.84, 12.63], [-9.86, 1.77, 12.63], [-9.85, 5.98, 13.19], [-11.26, 4.37, 14.46], [-9.85, 5.5, 15.02], [-11.24, 2.44, 14.94], [-11.25, 0.53, 15.47], [-9.88, 4.98, 16.96], [-0.05, 0.02, 17.39], [-9.87, 2.89, 17.41], [-9.98, 0.91, 18.39], [-6.57, 4.77, 30.98], [-4.69, 3.82, 28.26], [-6.57, 4.77, 25.41], [-4.7, 3.84, 22.46], [-6.67, 4.73, 19.36], [-10.32, 4.77, 30.98], [-8.44, 3.82, 28.26], [-10.32, 4.77, 25.41], [-8.45, 3.83, 22.53], [-10.23, 4.73, 19.36], [-8.45, 1.7, 30.98], [-6.57, 0.75, 28.26], [-8.44, 1.7, 25.41], [-6.59, 0.72, 22.72], [-8.45, 1.68, 19.78], [-2.81, 4.77, 30.98], [-0.93, 3.82, 28.26], [-2.81, 4.77, 25.41], [-0.92, 3.84, 22.45], [-2.82, 4.51, 19.27], [-0.93, 1.7, 30.98], [-10.32, 0.75, 28.26], [-0.93, 1.7, 25.41], [-10.3, 0.72, 22.72], [-0.73, 1.53, 19.78], [-4.69, 1.7, 30.98], [-2.81, 0.75, 28.26], [-4.69, 1.7, 25.41], [-2.81, 0.7, 22.59], [-4.92, 1.53, 19.78]], "relaxed_positions_A": [[-7.04, 2.37, 7.42], [-8.45, 3.41, 7.96], [-7.04, 0.48, 7.99], [-7.04, 4.63, 8.4], [-8.45, 3.05, 9.76], [-7.04, 4.19, 10.27], [-8.45, 1.12, 10.29], [-8.45, 5.32, 10.8], [-7.04, 3.7, 12.1], [-8.45, 4.84, 12.63], [-7.04, 1.77, 12.63], [-7.05, 5.98, 13.18], [-8.45, 4.34, 14.47], [-7.05, 5.5, 15.02], [-8.45, 2.39, 14.97], [-8.45, 0.5, 15.56], [-7.03, 4.95, 16.95], [-8.45, 6.04, 17.6], [-7.03, 2.86, 17.42], [-6.93, 0.94, 18.36], [-4.23, 2.37, 7.42], [-5.63, 3.41, 7.96], [-4.22, 0.48, 7.99], [-4.22, 4.63, 8.4], [-5.63, 3.05, 9.76], [-4.23, 4.19, 10.27], [-5.63, 1.12, 10.29], [-5.63, 5.32, 10.8], [-4.22, 3.7, 12.1], [-5.63, 4.84, 12.63], [-4.23, 1.77, 12.63], [-4.23, 5.98, 13.13], [-5.64, 4.36, 14.46], [-4.23, 5.53, 14.96], [-5.66, 2.42, 14.92], [-5.66, 0.52, 15.47], [-4.18, 5.07, 16.79], [-5.56, -0.02, 17.42], [-4.23, 3.12, 17.23], [-4.21, 1.22, 17.77], [-1.41, 2.37, 7.42], [-2.82, 3.41, 7.96], [-1.41, 0.48, 7.99], [-1.41, 4.63, 8.4], [-2.82, 3.05, 9.76], [-1.41, 4.19, 10.27], [-2.82, 1.12, 10.29], [-2.82, 5.32, 10.8], [-1.41, 3.7, 12.1], [-2.82, 4.84, 12.63], [-1.41, 1.77, 12.63], [-1.4, 5.98, 13.13], [-2.82, 4.38, 14.44], [-1.41, 5.53, 14.96], [-2.82, 2.45, 14.89], [-2.82, 0.55, 15.39], [-1.46, 5.07, 16.79], [-2.82, 0.11, 17.38], [-1.4, 3.12, 17.23], [-1.42, 1.22, 17.77], [-9.86, 2.37, 7.42], [-11.27, 3.41, 7.96], [-9.86, 0.48, 7.99], [-9.86, 4.63, 8.4], [-11.27, 3.05, 9.76], [-9.86, 4.19, 10.27], [-11.27, 1.12, 10.29], [-11.27, 5.32, 10.8], [-9.86, 3.7, 12.1], [0.0, 4.84, 12.63], [-9.86, 1.77, 12.63], [-9.85, 5.98, 13.18], [-11.26, 4.36, 14.46], [-9.85, 5.5, 15.02], [-11.24, 2.42, 14.92], [-11.24, 0.52, 15.47], [-9.87, 4.95, 16.95], [-0.07, -0.02, 17.42], [-9.88, 2.86, 17.42], [-9.98, 0.94, 18.36], [-6.57, 4.81, 30.88], [-4.69, 3.86, 28.15], [-6.57, 4.81, 25.3], [-4.71, 3.86, 22.44], [-6.69, 4.75, 19.29], [-10.33, 4.81, 30.88], [-8.45, 3.86, 28.15], [-10.33, 4.81, 25.3], [-8.45, 3.93, 22.49], [-10.21, 4.75, 19.29], [-8.45, 1.74, 30.88], [-6.57, 0.79, 28.15], [-8.45, 1.74, 25.3], [-6.59, 0.79, 22.66], [-8.45, 1.66, 19.76], [-2.82, 4.81, 30.88], [-0.94, 3.86, 28.15], [-2.82, 4.81, 25.3], [-0.92, 3.86, 22.44], [-2.82, 4.52, 19.18], [-0.94, 1.74, 30.88], [-10.33, 0.79, 28.15], [-0.94, 1.74, 25.3], [-10.31, 0.79, 22.66], [-0.7, 1.46, 19.7], [-4.7, 1.74, 30.88], [-2.82, 0.79, 28.15], [-4.69, 1.74, 25.3], [-2.82, 0.72, 22.56], [-4.93, 1.46, 19.7]], "largest_force_eV_per_A": 0.077}, "notes_on_the_results": {"known_limit": "Where our DFT code holds a lanthanide's 4f shell in the core, it uses pslibrary's PAW files with an added f projector. That projector was set by agreement with VASP, so a repeat in VASP isn't wholly independent. "}, "run_times": ["structure search with the learned potential PET-MAD and D3 (110 atoms): 169 s on 16 vCPUs (AMD EPYC).", "r²SCAN+rVV10 relaxation of a slab in our DFT code, 3 runs (30 to 110 atoms): 65 to 568 s each on 16 vCPUs (AMD EPYC).", "r²SCAN+rVV10 single point of a slab in our DFT code, 3 runs (30 to 110 atoms): 81 to 549 s each on 16 vCPUs (AMD EPYC, Intel Xeon)."]}